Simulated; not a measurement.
{"property": "formation energy and charge levels of a defect in a 2D semiconductor or insulator", "host": "monolayer GeSe (puckered)", "formula": "GeSe", "defect": "Cd on a site of Ge", "symbol": "Cd_Ge", "series": ["Atoms on a site of Ge, in monolayer GeSe, with what is put in changing", "Monolayers with Cd on the site of a cation, with the host changing"], "method": "Plane-wave PAW DFT in our DFT code, on a free-standing monolayer that repeats only in its plane, with no symmetry and no vibrations. r²SCAN+rVV10 made 65 rough relaxations in a cell of 48 sites at one k-point, from different sites, remade bonds, random moves and net spins, and from the lowest neutral shapes among 120 relaxations in a learned potential. The search had no starts from the learned potential PET-MAD. In 3,051 other cases its starts gave a neutral form over 0.1 eV (4% of a typical gap) below the other first starts' in 1.0%, and such a form of another defect in 2.4%. That test covered only neutral states. r²SCAN+rVV10 relaxed the lowest few at each charge in the main cell of 100 sites at Γ, and HSE06, which has no dispersion here, relaxed the lowest few of those, and each charge's shape at the next. r²SCAN+rVV10 also tried HSE06's lowest. rev-vdW-DF2 relaxed only r²SCAN+rVV10's lowest, or failing that HSE06's. Each of these three functionals has its own lattice, which is held. Forces were brought under 0.025 eV/Å. The charges from −2 to +2 were tried. The screened hybrid is a single point on HSE06's structure. It is r²SCAN with a share of exact exchange that follows the sheet's calculated screening, from 8% at short range to 100% at long range. Spin–orbit coupling is only in the values that name it, which are single points with any moment along the normal. Each listed charge's lowest state in the main cell was tested by our DFT code's search for lower electronic states. A charged cell is corrected to a lone defect by our own form of the dielectric-slab correction (after Komsa and others, Phys. Rev. X 4, 031044), with r²SCAN+rVV10's static polarisabilities and the far atoms' potentials.", "lab_check_and_known_error": "This kind missed its lab check for levels, sites and ionisation energies, and passed it for the type of doping. The levels were measured by tunnelling in Mo and W dichalcogenides on substrates, while these sheets are free, and are themselves uncertain by 0.1 to 0.35 eV. With spin–orbit shifts added, HSE06's one-electron levels missed 21 measured depths by 0.30 eV on average (14% of the gap, against a mark of 10%), mostly by being shallower, and ordered 87% of clearly different pairs rightly. Its charge transition levels missed 12 by 0.29 eV (15%), the screened hybrid's by 0.27 (14%), and both ordered only 55% rightly. HSE06 had the measured type of doping in 24 of 26 cases, and the site, shape or spin in 10 of 14, some of them measured on thicker crystals, and two hosts' ionisation energies missed by 3% on average. Before doubtful measurements were set aside those were 25 of 29, 10 of 15 and, for three hosts, 6%. No formation energy was checked against a measurement. In r²SCAN+rVV10, and mostly in Mo and W dichalcogenides, a cell about twice as large moved formation energies and levels by 0.02 eV on average (under 1% of the mean energy or gap), though a shallow carrier's can move by 0.2. In that functional VASP repeated 49 formation energies to 0.02 eV on average (0.7% of their mean size), and 99 levels to under 0.01 eV (0.3% of the gap). In 59 cases from across this kind, a search with three times the starts found an HSE06 state that was over 0.1 eV lower (4% of a typical gap) at 10 of 195 charges, by up to 0.85 eV, though at none in a Mo or W dichalcogenide.", "definitions": "A defect counts as named while its guests stay near their sites and no other atom leaves its own by most of a bond. Other defects of the same atoms, such as swaps, weren't searched in full. Charge transition levels are thermodynamic, between the lowest shapes and spins found at each charge, and include the weakly screened energy of charging a sheet in vacuum. Of the band gaps, only the screened hybrid's and G₀W₀'s have that energy too, so a level just beyond another method's edge (a negative depth) can be inside a free sheet's gap. The screened hybrid's depths can be a few tenths of an eV too large, as its gap is mostly wider than G₀W₀'s and lacks spin–orbit coupling. A substrate or a dielectric would narrow the gap, and make donors and acceptors shallower. A carrier spreads over the cell if its mean weight on the outer half of the atoms is over 60% of that on all. A charge that is only such a carrier isn't counted, and a method that doesn't hold a charge has no value for its levels. A defect that is positive at mid-gap acts as a donor, and one that is negative as an acceptor, while a neutral one may still be a deep trap. There two charges are given where a level lies within 0.1 eV, and a neutral defect's spread carrier counts as given up. The screening length is 2π times the in-plane polarisability. One-electron levels are Kohn–Sham eigenvalues above that method's valence band, aligned by the far atoms with no charge correction. They're among the ten bands on either side of the last filled one, less those that spread over the cell. Without spin or spin–orbit coupling each holds two electrons. HSE06's solid reservoirs have r²SCAN+rVV10's cells, which are scaled to its own minimum unless they hold layers, chains or molecules. In a limit that is rich in one of the host's elements, the monolayer sets the other's, and no further compound is considered. A method in which the monolayer is unstable against its elements has no such limits. Heights count from the bent sheet, and nearest atoms are in Å from the defect's middle, with z along the normal. Moments are Hirshfeld's. A small v is a vacancy.", "notes": ["Cd_Ge(+2) fits the model of its charge poorly, so its correction is less sure.", "At the charge +1, HSE06 didn't hold a further hole at the defect.", "At the charge -2 the atoms ended in HSE06 as another defect than when neutral, or didn't settle, so the levels and the stable charges leave it out.", "In the screened hybrid the charge -1 is stable over less than 0.15 eV, which is within the method's error."], "host_values": {"lattice_constants_Å": {"HSE06": [3.798, 4.605], "r²SCAN+rVV10": [3.765, 4.633], "rev-vdW-DF2": [3.96, 4.285]}, "bonds_in_HSE06_Å": {"Ge–Se": [2.52, 2.57]}, "band_gap_eV": {"HSE06": 1.91, "screened hybrid": 2.65, "r²SCAN+rVV10": 1.61, "rev-vdW-DF2": 1.19, "r²SCAN+rVV10 with spin–orbit coupling": 1.57, "G₀W₀ from r²SCAN, on HSE06's structure": 2.65}, "valence_band_from_the_vacuum_eV": {"HSE06": -5.12, "screened hybrid": -5.51, "r²SCAN+rVV10": -4.99, "rev-vdW-DF2": -4.71, "r²SCAN+rVV10 with spin–orbit coupling": -4.97}, "static_screening_length_in_r²SCAN+rVV10_Å": 46.0, "carriers_trapped_by_the_perfect_sheet": {"about": "In the same cells and methods, the sheet with no defect was searched for a pair of holes or of electrons that traps itself, from joined atoms and broken bonds, and in HSE06 for a single carrier, from a few distortions. A positive depth means that they are lower trapped than in the band, and a negative one that the state is metastable. No barrier to trapping was calculated, and none of this was checked against a measurement.", "states": [{"carriers": "an electron", "structure_in_HSE06": "No bond is made or broken. The largest moment is 0.23 μB, on Ge.", "transition": "(0/-1)", "below_the_conduction_band_eV": {"HSE06": -0.34, "screened hybrid": 0.04}}, {"carriers": "two electrons", "structure_in_HSE06": "Of the host's atoms, these have drawn together: Ge–Ge from 3.94 to 2.61 Å, Ge–Se from 3.45 to 2.61 Å and Ge–Se from 3.45 to 2.74 Å. Of the host's atoms, these have drawn apart: Ge–Se from 2.57 to 3.12 Å, Ge–Se from 2.57 to 3.16 Å and Ge–Se from 2.57 to 3.47 Å. The sheet bends by 0.3 Å across the cell.", "transition": "(0/-2)", "below_the_conduction_band_eV": {"HSE06": -0.17, "screened hybrid": 0.22, "r²SCAN+rVV10": -0.33}}]}, "formation_energy_eV_per_formula_unit": {"HSE06": -0.36, "r²SCAN+rVV10": -0.17, "rev-vdW-DF2": -0.29}}, "formation_energy_when_neutral_eV": {"from hcp Cd and diamond-structure Ge": {"HSE06": -0.49, "r²SCAN+rVV10": -0.5, "rev-vdW-DF2": -0.24}, "on the two limits": "They are lower bounds, since a guest's own compounds with the host's elements may form first, which can raise them by several eV.", "Ge-rich, with Cd from hcp Cd": {"HSE06": -0.49, "r²SCAN+rVV10": -0.5, "rev-vdW-DF2": -0.24}, "Se-rich, with Cd from hcp Cd": {"HSE06": -0.86, "r²SCAN+rVV10": -0.67, "rev-vdW-DF2": -0.53}}, "charge_with_the_Fermi_level_at_mid_gap": {"HSE06": "0", "screened hybrid": "0", "r²SCAN+rVV10": "0", "rev-vdW-DF2": "0"}, "charges_stable_within_the_gap": {"HSE06": [0], "screened hybrid": [0, -1]}, "charge_transition_levels": [{"transition": "(+2/0)", "caution": "Some of these results are doubtful; see the notes after them.", "from_the_vacuum_eV": {"HSE06": -5.59, "screened hybrid": -5.7, "r²SCAN+rVV10": -5.69, "rev-vdW-DF2": -5.53, "r²SCAN+rVV10 with spin–orbit coupling": -5.69}, "above_the_valence_band_eV": {"HSE06": -0.47, "screened hybrid": -0.19, "r²SCAN+rVV10": -0.7, "rev-vdW-DF2": -0.81, "r²SCAN+rVV10 with spin–orbit coupling": -0.72}, "below_the_conduction_band_eV": {"HSE06": 2.38, "screened hybrid": 2.84, "r²SCAN+rVV10": 2.31, "rev-vdW-DF2": 2.0, "r²SCAN+rVV10 with spin–orbit coupling": 2.29}, "notes_on_the_results": {"caution": ["At the charge +2 the carrier is lower when spread over the cell in HSE06 and r²SCAN+rVV10, where a higher state that holds it is counted."]}}, {"transition": "(0/-1)", "from_the_vacuum_eV": {"HSE06": -3.09, "screened hybrid": -3.16, "r²SCAN+rVV10": -3.19, "rev-vdW-DF2": -3.38, "r²SCAN+rVV10 with spin–orbit coupling": -3.2}, "above_the_valence_band_eV": {"HSE06": 2.02, "screened hybrid": 2.35, "r²SCAN+rVV10": 1.79, "rev-vdW-DF2": 1.33, "r²SCAN+rVV10 with spin–orbit coupling": 1.77}, "below_the_conduction_band_eV": {"HSE06": -0.11, "screened hybrid": 0.3, "r²SCAN+rVV10": -0.19, "rev-vdW-DF2": -0.14, "r²SCAN+rVV10 with spin–orbit coupling": -0.21}, "notes_on_the_results": {"caution": ["In HSE06 and the screened hybrid the perfect sheet's own level for trapped electrons is deeper than this one or within 0.2 eV of it, so in this step the defect holds them little better, if at all."]}}], "agreement_of_the_methods": "HSE06, r²SCAN+rVV10 and rev-vdW-DF2 agree on the sign of the formation energy from the elements, and span 0.26 eV, or 52% of the largest. HSE06, screened hybrid, r²SCAN+rVV10 and rev-vdW-DF2 agree on its charge at mid-gap. From the vacuum, the 4 functionals' (+2/0) levels span 0.17 eV, or 9% of HSE06's gap. From the vacuum, the 4 functionals' (0/-1) levels span 0.29 eV, or 15% of HSE06's gap.", "states": [{"charge": 2, "method": "HSE06", "net_spin_μB": 0, "structure": "One Se lies 0.73 Å outwards and 1.17 Å sideways from a site of Se, with 2 Ge at 2.40 and 2.61 Å and 1 Cd at 2.84 Å. From it, that site's other neighbours are 1 Ge at 4.23 Å. One Cd lies 0.50 Å inwards and 0.33 Å sideways from a site of Ge, with 5 Se at 2.65, 2.79, 2.84, 2.90 and 3.03 Å. Those two sites are 2.53 Å apart. Of the host's atoms, these have drawn together: Ge–Se from 3.45 to 2.73 Å. The sheet bends by 0.2 Å across the cell.", "Bader_charges_e": ["Se -0.63", "Cd +0.83"], "one_electron_levels_in_the_gap_eV": {"HSE06": ["1.41: empty, 51% on Ge, 46% on Se", "1.67: empty, 47% on Ge, 41% on Se, 12% on Cd"], "r²SCAN+rVV10 with spin–orbit coupling": ["0.92 (×2): empty", "1.26 (×2): empty"]}, "charge_correction_eV": 2.22, "nearest_atoms": ["Se 0.53 -0.50 -1.76", "Cd -0.29 0.13 0.89", "Ge 1.48 -2.37 -0.58", "Se -2.24 -1.62 1.30", "Se 1.72 -1.64 1.65", "Ge 1.80 1.76 -1.52", "Se 1.52 2.39 0.97", "Se -2.03 2.58 1.19", "Ge -2.41 2.50 -1.28", "Ge -2.26 -2.28 -1.13", "Se 3.81 0.37 -1.05", "Se -0.28 -3.98 -0.93", "Se -4.12 0.65 -1.18", "Ge -4.17 0.02 1.31"]}, {"charge": 0, "method": "HSE06", "net_spin_μB": 0, "structure": "One Cd lies 0.49 Å inwards and 0.09 Å sideways from a site of Ge, with 3 Se at 2.60 and 2.63 (×2) Å. The sheet bends by 0.2 Å across the cell.", "Bader_charges_e": ["Cd +0.80"], "one_electron_levels_in_the_gap_eV": {"HSE06": [], "r²SCAN+rVV10 with spin–orbit coupling": []}, "nearest_atoms": ["Cd 0.00 0.00 0.65", "Se 0.00 0.87 -1.80", "Se -2.02 -1.58 1.21", "Se 2.02 -1.58 1.21", "Se 1.84 2.85 0.90", "Se -1.85 2.85 0.90", "Ge -1.95 -2.21 -1.24", "Ge 1.95 -2.21 -1.25", "Ge 3.87 0.15 1.14", "Ge -3.87 0.15 1.14", "Ge 1.98 2.47 -1.60", "Ge -1.99 2.47 -1.60"]}, {"charge": -1, "method": "HSE06", "net_spin_μB": 1, "structure": "One Cd lies 0.08 Å outwards and 0.07 Å sideways from a site of Ge, with 3 Se at 2.80 Å.", "largest_moments_μB": ["Cd 0.47", "Se 0.06", "Se 0.05", "Se 0.05"], "Bader_charges_e": ["Cd +0.52"], "one_electron_levels_in_the_gap_eV": {"HSE06": ["1.25: up, filled, 42% on Cd, 37% on Se, 21% on Ge"], "r²SCAN+rVV10 with spin–orbit coupling": ["1.24: filled"]}, "charge_correction_eV": 0.59, "nearest_atoms": ["Cd 0.00 0.00 1.42", "Se 0.00 0.53 -1.33", "Se 2.03 -1.93 1.39", "Se -2.03 -1.93 1.39", "Se -1.89 2.73 1.18", "Se 1.89 2.73 1.18", "Ge 1.92 -2.33 -1.07", "Ge -1.92 -2.33 -1.07", "Ge 3.84 -0.18 1.37", "Ge -3.84 -0.18 1.37"]}], "run_times": ["r²SCAN+rVV10 single point in our DFT code (48 atoms): 20 s on 4 vCPUs (AMD EPYC).", "r²SCAN+rVV10 rough relaxations of the search, up to eight in turn, in our DFT code, 15 runs (48 atoms): 43 to 1,707 s each on 4 vCPUs (AMD EPYC 9755).", "relaxations with a learned potential, and not DFT (48 atoms): 4 s on one shared H100.", "r²SCAN+rVV10 single point in our DFT code, 6 runs (100 atoms): 39 to 170 s each on 16 vCPUs (AMD EPYC, AMD EPYC 9755).", "r²SCAN+rVV10 relaxation in our DFT code, 9 runs (100 atoms): 143 to 354 s each on 16 vCPUs (AMD EPYC 9755, Intel Xeon 6975P-C).", "HSE06 single point in our DFT code (100 atoms): 10 s on one H200.", "HSE06 relaxation in our DFT code, 12 runs (100 atoms): 15 to 34 s each on one H100.", "HSE06 search for a lower electronic state in our DFT code, 4 runs (100 atoms): 34 to 47 s each on one H100.", "r²SCAN+rVV10 search for a lower electronic state in our DFT code, 4 runs (100 atoms): 262 to 345 s each on 16 vCPUs (AMD EPYC 9755, Intel Xeon 6975P-C).", "screened hybrid single point in our DFT code (100 atoms): 30 s on one H200.", "screened hybrid single point with a search for a lower electronic state in our DFT code, 4 runs (100 atoms): 48 to 95 s each on one H100.", "rev-vdW-DF2 single point in our DFT code (100 atoms): 35 s on 16 vCPUs (AMD EPYC).", "rev-vdW-DF2 relaxation with a search for a lower electronic state in our DFT code, 4 runs (100 atoms): 119 to 378 s each on 16 vCPUs (AMD EPYC 9755, Intel Xeon 6975P-C).", "r²SCAN+rVV10 spin–orbit single point in our DFT code (100 atoms): 13 s on one H200.", "r²SCAN+rVV10 spin–orbit single point with a search for a lower electronic state in our DFT code, 4 runs (100 atoms): 13 to 35 s each on one H100."]}